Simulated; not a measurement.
{"formula": "Pd4Cu2Al", "space_group": "P1", "property": "plasma frequency and Fermi velocity", "method": {"name": "r²SCAN", "program": "The DFT code and BoltzTraP2 26.3.1", "known_error": "In our tests on 28 metals, its plasma frequencies missed the measured ones by 13% in the median and were mostly too high, most of all in the magnets Fe and FeSn, at 1.7 and 2.6 times the measured."}, "notes": ["BoltzTraP2 interpolated the bands from 13021 irreducible k-points. The sums over the Fermi surface are at 300 K, without spin–orbit coupling. The plasma frequency is Drude's, unscreened. All electrons are taken to have one mean free path λ, which isn't calculated. Correlations that make electrons heavier are left out."], "values": {"plasma_frequency_eV": 4.51, "rms_fermi_velocity_1e5_m_per_s": 5.85, "resistivity_times_mean_free_path_1e-16_ohm_m2": 15.0, "lowest_plasma_frequency_eV": 3.99, "highest_plasma_frequency_eV": 4.8, "resistivity_times_mean_free_path_along_best_axis_1e-16_ohm_m2": 13.1, "resistivity_times_mean_free_path_along_worst_axis_1e-16_ohm_m2": 18.7}, "structure": {"cell": {"a": 5.368, "b": 6.143, "c": 7.026, "alpha": 114.2, "beta": 102.26, "gamma": 103.2}, "sites": [["Pd", "1a", 0, 0, 0], ["Pd", "1a", 0.039, 0.5589, 0.6951], ["Pd", "1a", 0.1233, 0.1266, 0.4441], ["Pd", "1a", 0.2187, 0.7074, 0.1486], ["Pd", "1a", 0.4449, 0.4286, 0.2956], ["Pd", "1a", 0.503, 0.9995, 0.0086], ["Pd", "1a", 0.5506, 0.5705, 0.729], ["Pd", "1a", 0.76, 0.2624, 0.8366], ["Cu", "1a", 0.3386, 0.8376, 0.5676], ["Cu", "1a", 0.7209, 0.704, 0.1511], ["Cu", "1a", 0.8398, 0.8469, 0.5701], ["Cu", "1a", 0.9329, 0.4255, 0.2787], ["Al", "1a", 0.2763, 0.2851, 0.8696], ["Al", "1a", 0.6246, 0.1353, 0.4237]], "relaxed_in": "r²SCAN", "starting_structure": "a calculated one from the Alexandria database"}, "ground_state": {"method": "r²SCAN", "program": "dft", "energy_above_hull_meV_per_atom": 85, "magnetic_order": "none"}, "notes_on_the_results": {"notes": ["The plasma frequency is 4.80 eV at 10° from [011], 4.70 at 14° from the normal to the bc plane and 3.99 at 22° from [01−1], with a root mean square of 4.51. On their own k-mesh, these sums have 0.31 states per eV and atom at the Fermi level.", "The resistivity times λ is 13.1 × 10⁻¹⁶ Ω m² at 8° from [1−1−1], 14.2 at 22° from the normal to the bc plane and 18.7 at 16° from [01−1], with a harmonic mean of 15.0."]}, "run_times": {"this_property": ["r²SCAN single point with band energies, 35 runs (14 atoms, 280 k-points): from 38 s (bands at 320 k-points) to 4.1 min (bands at 685 k-points) on 16 vCPUs, summing to 77 min.", "BoltzTraP2, band interpolation and Boltzmann transport, 3 runs (14 atoms): from 5 s (7 bands, 218 irreducible k-points) to 12 s (8 bands, 1,531 irreducible k-points) on 4 vCPUs (AMD EPYC), summing to 23 s.", "BoltzTraP2, band interpolation and Boltzmann transport, 2 runs (14 atoms, 8 bands): 42 s (4,618 irreducible k-points) and 7.3 min (13,021 irreducible k-points) on 32 vCPUs (AMD EPYC).", "Together these used 25 vCPU-hours."]}}